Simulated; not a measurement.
{"formula": "Ba2ZnF6", "space_group": "I4/mmm", "property": "point defect", "of": {"defect": "interstitial H"}, "method": {"name": "DD-RSH-CAM supercell at one k-point, with the atoms held where r²SCAN left them after a search in PBEsol, and corrected for its size", "program": "VASP 6.6.1, with our DFT code for the band gap and the permittivities, and pydefect 0.10.1 for the correction", "known_error": "Hydrogen's levels were 0.13 eV from measured ones on average in eight semiconductors, though in wide gaps it came out deep where a shallow state is also seen."}, "notes": ["Charges from +1 to −1 were calculated, in a supercell of 81 atoms whose images lie 11.8 Å apart. There, at one mean-value k-point, away from Γ, VASP relaxed twelve defect structures with PBEsol, and then, with r²SCAN, the best at each charge that the defect held. A relaxation stops, often at its first step in the second functional, once it is predicted to gain under 4 meV more in the first or 8 meV in the second, and that gain is counted. One that runs out of steps may have up to 50 meV left. The size correction (after Kumagai and Oba) uses a static permittivity of 14.6 to 15.9 by axis.", "Only its likeliest places were calculated, so a lower one may have been missed. Only the nearest neighbours are listed, so longer bonds may be left out.", "In our tests on seven alkali halides, DD-RSH-CAM's gap was within 0.45 eV of the measured one in five, and 0.8 and 1.3 eV too wide in the two fluorides. So this gap may be too wide, and levels may lie nearer one edge or both than is given.", "The remaining notes are on the crystal's structure and ground state.", "The gap of a halide in r²SCAN is typically 25 to 35% too narrow, by our tests."], "caution": "Some of these results are doubtful; see the notes after them.", "structure": {"cell": {"a": 4.122, "c": 15.965}, "sites": [["Ba", "4e", 0, 0, 0.3496], ["Zn", "2a", 0, 0, 0], ["F", "4c", 0, 0.5, 0], ["F", "4d", 0, 0.5, 0.25], ["F", "4e", 0, 0, 0.1212]], "relaxed_in": "r²SCAN", "starting_structure": "a calculated one from the Materials Project"}, "values": {"host_band_gap_eV": 11.1, "stable_charges": [1, -1], "transition_levels": [{"charges": "+1/-1", "above_valence_band_eV": 7.37, "below_conduction_band_eV": 3.73}]}, "ground_state": {"method": "r²SCAN", "program": "our DFT code", "energy_above_hull_meV_per_atom": 4, "magnetic_order": "none"}, "notes_on_the_results": {"notes": ["VASP then ran DD-RSH-CAM on three of the defect's structures and on the perfect cell, with the atoms held. Those are the states that were stable in r²SCAN or might become so, and the hybrid hasn't tested any other charge. The valence-band top is the perfect cell's highest level, moved by r²SCAN's step from its k-point to the true top, and the gap of 11.1 eV is DD-RSH-CAM's by our DFT code. DD-RSH-CAM's share of exact exchange falls from 100% at short range to 40% at long range, which is the inverse of the crystal's electronic permittivity, and is half way between at 0.3 Å.", "As the Fermi level rises through the gap, the defect's charge goes from +1 to −1. (+1/−1) lies 7.37 eV above the valence-band top and 3.73 eV below the conduction-band bottom. It takes more than one electron at once (negative U), and there the charge 0 lies 1.62 eV higher.", "Counting from the valence-band top, the study from r²SCAN's energies, in HSE06's gap of 7.3 eV, has (+1/−1) at 4.50 eV. That puts (+1/−1) 2.83 eV below HSE06's conduction-band bottom.", "At a charge of +1, it has 2 F at 1.10 to 1.19 Å. At a charge of −1, it has 1 Zn at 1.63 Å, and one F atom has moved 1.1 Å away from it.", "At a charge of +1, DD-RSH-CAM leaves a force of 1.1 eV/Å, net of any in the perfect cell, on an atom, so that state might gain up to some tenths of an eV by relaxing.", "At a charge of −1 at least one starting structure didn't settle, or rearranged the whole cell, and is left out.", "Another form of this crystal is 5 meV per atom lower, so this one may be unstable to a distortion that this supercell can't hold."]}, "run_times": {"this_property": ["Our DFT code, r²SCAN DFPT permittivity and Born charges with their ground state (9 atoms, 64 k-points, further k-points of its own for the field's response): 17 s on 4 vCPUs (AMD EPYC).", "Our DFT code, RPA@r²SCAN dielectric matrix at one q-point with its ground state (9 atoms, 9 k-points, 1,217 empty bands, 150 eV screening cutoff): 12 s on 16 vCPUs (AMD EPYC).", "Our DFT code, DD-RSH-CAM single point (9 atoms, 75 k-points): 25 s on 16 vCPUs (AMD EPYC).", "Our DFT code, DD-RSH-CAM's screened stand-in single point with band energies (9 atoms, 75 k-points, bands at 1 k-point): 36 s on 16 vCPUs (AMD EPYC).", "Our DFT code, r²SCAN single point (9 atoms, 64 k-points): 5 s on 4 vCPUs (AMD EPYC).", "Our DFT code, HSE06 single point with band energies (9 atoms, 75 k-points, bands at 1 k-point): 26 s on 16 vCPUs (AMD EPYC).", "Our DFT code, r²SCAN single point with band energies (9 atoms, 147 k-points, bands at 4 k-points): 6 s on 4 vCPUs (AMD EPYC).", "Our DFT code, r²SCAN DFPT Γ-point phonons, permittivity and Born charges with their ground state (9 atoms, 64 k-points, further k-points of its own for the field's response): 30 s on 4 vCPUs (AMD EPYC).", "pydefect, finite-size charge corrections, 14 runs: 2 to 3 s each on 4 vCPUs (AMD EPYC), summing to 38 s.", "Its runs, timed or not, include those on the perfect crystal, and the semilocal search for the defect's structures."]}}